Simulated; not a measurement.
{"formula": "Zr2Co", "space_group": "I4/mcm", "property": "relaxed structure and ground state", "method": {"name": "r²SCAN+D3", "program": "dft", "in_general": "The crystal is relaxed with density functional theory in a plane-wave PAW code, using r²SCAN+D3, with spin. That is r²SCAN, a meta-GGA functional, with the D3(BJ) correction for dispersion forces. DFT starts from a learned potential's guess (PET-MAD or PET-OMat) where that lies near the starting structure, and from the starting structure too where the guess goes far. A few collinear magnetic orders are tried wherever a moment survives, and the relaxation keeps the starting symmetry unless such an order lowers it. All this is at 0 K, for perfectly ordered crystals, without zero-point energy, spin–orbit coupling or a Hubbard U. D3 adds an attraction between pairs of atoms, whose strength goes by their elements and their numbers of neighbours. It is used with Becke–Johnson damping and without its three-body term. D4 has one, but its pair terms differ too, since they depend on charges and have other fitted numbers. In the binding between layers, chains or molecules, that difference outweighed the triples in about half of 38 crystals that we compared. For some elements the pairs' strength can change abruptly with the number of neighbours, which put steps of up to 75 meV per atom in the energies of their measured crystals as we scaled the cells. Such steps turned up with Cr, Mn, Fe, Co, Ni, Ge, Mo, Tc, Ru, Pd, In, Sn, W, Re, Tl and Pb, though seldom with some of them.", "caveats": ["In our tests, without D3, r²SCAN made most magnetic metals' net moments too large, a few by over half. A weak moment can be several times too large, and even a large one may not be real.", "r²SCAN puts the magnetic metals Cr, Fe and Co too low in energy beside many of their compounds, so one that has been made can seem unstable, most of all where that element is among its competing phases. In our tests, the formation energies of CoSb, Co₂P, Zr₂Co, HfCo₂, FeGe, FeSi and Cr₃Si lay about 0.1 to 0.2 eV per atom above measured ones, but those of Pt's alloys with Cr or Fe (CrPt₃, FePt, FePt₃ and Fe₃Pt) lay about as far below."]}, "notes": ["r²SCAN puts the magnetic metals Cr, Fe and Co too low in energy beside many of their compounds, so one that has been made can seem unstable, most of all where that element is among its competing phases. In our tests, the formation energies of CoSb, Co₂P, Zr₂Co, HfCo₂, FeGe, FeSi and Cr₃Si lay about 0.1 to 0.2 eV per atom above measured ones, but those of Pt's alloys with Cr or Fe (CrPt₃, FePt, FePt₃ and Fe₃Pt) lay about as far below.", "In our tests, without D3, r²SCAN made most magnetic metals' net moments too large, a few by over half. A weak moment can be several times too large, and even a large one may not be real.", "The dispersion term of r²SCAN+D3 can change abruptly with an atom's number of neighbours. As we scaled measured crystals' cells, this put steps of up to 15 meV per atom in the energies of some with Co. We didn't check this crystal or its elements' references for such a step. One could make its cell and energy wrong."], "structure": {"cell": {"a": 6.284, "c": 5.548}, "sites": [["Zr", "8h", 0.1745, 0.6745, 0], ["Co", "4a", 0, 0, 0.25]], "relaxed_in": "r²SCAN+D3", "starting_structure": "a measured one from the Crystallography Open Database", "before_relaxation": {"space_group": "I4/mcm", "cell": {"a": 6.364, "c": 5.518}, "sites": [["Zr", "8h", 0.1704, 0.6704, 0], ["Co", "4a", 0, 0, 0.25]]}}, "values": {"volume_Å3_per_atom": 18.26, "density_g_per_cm3": 7.32, "formation_energy_eV_per_atom": -0.17, "band_gap_eV": 0.0, "magnetic_order": "antiferromagnetic", "net_spin_moment_μB_per_formula_unit": 0.0, "largest_atomic_spin_moment_μB": 0.78}, "measured": ["Measured at an unlisted temperature: a = 6.364 Å and c = 5.518 Å (Havinga et al., Journal of the Less-Common Metals 27, 169, 1972; COD 1524514). The relaxed volume is 2.0% smaller. In the measured cell, the relaxed fractional coordinates put every atom within 0.04 Å of its measured place."], "notes_on_the_results": {"notes": ["Relaxed Zr₂Co: space group I4/mcm, 6 atoms in the primitive cell, 18.26 Å³ per atom, 7.32 g/cm³", "Neighbours: Zr has 4 Co at 2.70 Å and 11 Zr at 3.08 to 3.54 Å. Co has 8 Zr at 2.70 Å and 2 Co at 2.77 Å.", "Formation energy: −0.170 eV per atom, from ω-Zr (space group P6/mmm; r²SCAN+D3 puts this form 16 meV per atom lower than hcp Zr) and ferromagnetic fcc Co (space group Fm-3m; r²SCAN+D3 puts this form 24 meV per atom lower than hcp Co).", "Magnetism: antiferromagnetic, with no net moment. Spins are opposed in all of the Co–Co pairs at 2.77 Å. The moments within atomic spheres, whose radii are about 0.4 of each atom's shortest bond and so grow with it, are Co ±0.78 μB.", "This is the lowest state found from ten collinear starts. On the structure relaxed from parallel spins, rougher runs with fewer k-points give the states these energies in meV per Co, by the share of Co–Co pairs that are opposed: this order (all at 2.75 Å and half at 4.44 Å), −12.5; parallel (0.4 μB on Co), 0; half at 2.75 Å and half at 4.44 Å (0.4 μB on Co), +1.6; half at 2.75 Å and none at 4.44 Å (0.5 μB on Co), +4.2. With each relaxed and with the full k-points, this state lies 13.1 meV per Co below parallel spins. The list leaves out further states, from +4.4 up.", "This order strains the crystal by up to 0.3%, which is averaged out in the structure above.", "Band gap (r²SCAN+D3): none, so it is a metal. The density of states at the Fermi level, averaged over about 0.1 eV, is 0.89 per eV per atom."]}, "run_times": {"this_calculation": ["r²SCAN+D3 single point, 10 runs: from 6 s (6 atoms, 5×5×5 k-mesh, spin-polarised) to 47 s (6 atoms, 768 k-points, spin-polarised) on 4 vCPUs, summing to 3.7 min.", "r²SCAN+D3 single point, 3 runs (spin-polarised): from 14 s (12 atoms, 180 k-points, light settings) to 33 s (24 atoms, 72 k-points, light settings) on 16 vCPUs, summing to 66 s.", "r²SCAN+D3 relaxation, 2 runs (spin-polarised, 5 steps): 10 s (6 atoms, 7×7×7 k-mesh) and 46 s (12 atoms, 180 k-points) on 16 vCPUs (Intel Xeon).", "r²SCAN+D3 single point, 2 runs (spin-polarised, light settings): 48 s (12 atoms, 144 k-points) and 68 s (6 atoms, 7×7×7 k-mesh) on 4 vCPUs.", "r²SCAN+D3 single point (24 atoms, 72 k-points, spin-polarised, light settings): 32 s on 16 vCPUs (AMD EPYC).", "r²SCAN+D3 single point with band energies (12 atoms, 384 k-points, bands at 193 k-points, spin-polarised): 31 s on 16 vCPUs (AMD EPYC).", "s-dftd3, D3 dispersion energies at several volumes (6 atoms): 1 s on 4 vCPUs (AMD EPYC).", "Together these used 72 vCPU-minutes."]}}